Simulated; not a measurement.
{"formula": "CsH2PO4", "space_group": "P2_1/m", "property": "the elastic constants, and the bulk, shear and Young's moduli", "method": {"name": "small strains, starting from the crystal as relaxed in optB88-vdW", "program": "VASP 6.6.1", "run_in": "optB88-vdW", "as_run": ["VASP strained the relaxed crystal, in optB88-vdW."], "by_quantity": ["bulk modulus: optB88-vdW, Hill's mean"], "in_general": "The cell is strained slightly along each independent direction, its atoms are relaxed, and the elastic constants are read from the stresses, in the ground state's own method and magnetic order. The moduli are Hill's means for a dense polycrystal at 0 K. They say how a perfect crystal gives at first, and nothing of when it yields or breaks. Our DFT code, VASP or ABINIT gives the forces and stresses, and our own scripts fit the constants to them. Outside our DFT code they also relax the atoms, and they correct VASP's stress for its cutoff.", "caveats": ["In the real crystal, the H of each of the shortest hydrogen bonds lies in one of two places at random. Here it lies midway between them."]}, "notes": ["VASP strained the relaxed crystal, in optB88-vdW."], "caution": "Some of these results are doubtful; see the notes after them.", "values": {"bulk_modulus_in_GPa": 26, "shear_modulus_in_GPa": 12, "Young's_modulus_in_GPa": 30}, "structure": {"cell": {"a": 4.932, "b": 6.256, "c": 7.782, "beta": 107.82}, "sites": [["Cs", "2e", 0.4798, 0.25, 0.7382], ["H", "2a", 0, 0, 0], ["H", "2e", 0.6777, 0.25, 0.3603], ["P", "2e", 0.0276, 0.25, 0.2379], ["O", "2e", 0.3479, 0.25, 0.322], ["O", "2e", 0.8932, 0.25, 0.4], ["O", "4f", 0.0876, 0.5457, 0.8758]], "relaxed_in": "optB88-vdW", "starting_structure": "a calculated one from the Materials Project"}, "notes_on_the_results": {"notes": ["Elastic constants in GPa (atoms relaxed under strains of about 1%, x along a and y in the plane of a and b): C₁₁ = 83.9, C₁₂ = 15.5, C₁₃ = 11.2, C₂₂ = 38.3, C₂₃ = 15.9, C₃₃ = 42.0, C₄₄ = 10.1, C₅₅ = 6.5, C₆₆ = 10.6, C₁₅ = 4.7, C₂₅ = 0.0, C₃₅ = 4.6, C₄₆ = −2.9.", "A polycrystal, by Hill's mean: bulk modulus 26.0 GPa, shear modulus 11.6 GPa, Young's modulus 30.4 GPa, Poisson's ratio 0.31. The crystal is so anisotropic that the mean is only a rough guide, since Reuss's and Voigt's bounds put the shear modulus between 9.7 and 13.5 GPa."]}, "run_times": {"this_calculation": ["The learned potential PET-OMat, finite-difference Hessian to precondition DFT's relaxation, 9 runs (16 atoms): 11 to 13 s each on 4 vCPUs (AMD EPYC), summing to 1.7 min.", "VASP, optB88-vdW relaxation in a fixed cell for the elastic constants, 9 runs (16 atoms, 72 k-points): from 71 s (2 steps) to 5.5 min (5 steps) on 32 vCPUs, summing to 29 min.", "Together these used 16 vCPU-hours."]}}